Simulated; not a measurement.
{"formula": "ZnInON", "space_group": "Pca2_1", "property": "spin–orbit splittings at the band edges", "method": {"name": "r²SCAN with spin–orbit coupling", "program": "dft", "known_error": "In our tests on 11 semiconductors with no atom heavier than tellurium, r²SCAN's split-off energies were typically 5% under the measured ones (in Carrier and Wei, arXiv:cond-mat/0403409), while its gaps are usually too narrow, and its spin splittings have had only one test against measurement (Sakano et al., arXiv:1205.3005)."}, "notes": ["The bands, and so the gap, were made self-consistent with spin–orbit coupling, with no atom moved.", "The remaining notes are on the crystal's structure and ground state.", "The gap of an oxide of Zn, Cd, In or tetravalent Sn in r²SCAN is often half the real one."], "caution": "Some of these results are doubtful; see the notes after them.", "values": {"r²SCAN_gap_without_the_coupling_eV": 0.52, "r²SCAN_gap_with_the_coupling_eV": 0.51, "valence_top_at": "Γ", "conduction_bottom_at": "Γ", "valence_spin_splitting_meV": 0, "valence_spin_splitting_coefficient_α_eV_Å": 0.09, "conduction_spin_splitting_meV": 0, "conduction_spin_splitting_coefficient_α_eV_Å": "under 0.05"}, "structure": {"cell": {"a": 5.875, "b": 6.817, "c": 5.464}, "sites": [["Zn", "4a", 0.0842, 0.1222, 0], ["In", "4a", 0.0801, 0.6324, 0.0019], ["O", "4a", 0.0925, 0.1096, 0.6263], ["N", "4a", 0.0721, 0.6387, 0.6116]], "relaxed_in": "r²SCAN", "starting_structure": "a calculated one from the Open Quantum Materials Database"}, "ground_state": {"method": "r²SCAN", "program": "dft", "energy_above_hull_meV_per_atom": 33, "magnetic_order": "none"}, "notes_on_the_results": {"notes": ["r²SCAN's gap with the coupling, 0.51 eV, is well under HSE06's with spin–orbit coupling, 1.33, which can make the spin splittings many times too large.", "Without the coupling, the valence edge at Γ has three levels within 90 meV. With it, the second pair of levels there lies 7.4 meV lower than the first, and the third 93 meV lower. The closest fit to one threefold level has a split-off energy of 7.5 meV. That doesn't count as a value, since unrelated levels can fit so small an energy by chance.", "Without the coupling, the conduction edge isn't a threefold level that lies clear of the other bands, so it gets no split-off energy.", "Spins at the valence edge: the band's two branches lie within 1 meV of each other. Near Γ they part by 2αk, with a linear coefficient α of 0.09 eV Å along [1 0 0] and next to nothing across it. The spins keep mostly to one axis, along [0 1 0]. Their component along it makes up 94% of their squared length, with each direction of k weighted by its splitting squared. Rashba's pattern makes up 74% of the spins' squared length, with the same weights.", "Spins at the conduction edge: the band's two branches lie within 1 meV of each other. Near Γ they have no splitting that is linear in k, or one with a coefficient under 0.05 eV Å. The fit gives about 0.033, which is too small to be resolved here."]}, "run_times": {"this_property": ["r²SCAN+SOC single point with band energies (16 atoms, 72 k-points, with a search for the band edges over many further k-points): 65 s on 16 vCPUs (AMD EPYC)."]}}